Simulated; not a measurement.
{"formula": "CsH2PO4", "space_group": "P2_1/m", "property": "sound speeds, the Debye temperature, and rough estimates of the thermal conductivity", "method": {"name": "Christoffel's equation for sound, starting from the crystal as relaxed in r²SCAN", "program": "dft", "run_in": "r²SCAN", "by_quantity": ["Debye temperature, longitudinal speed of sound, transverse speed of sound: r²SCAN, from the elastic constants"], "in_general": "The elastic constants, from strained cells in the ground state's own method, give the speeds and the Debye temperature. Cahill's model gives the conductivity of a glass, and Slack's formula a rough one for the crystal, with no scattering calculated and the anharmonicity guessed from Poisson's ratio. In our test on 51 measured crystals, with r²SCAN's elastic constants, Slack's was typically off by a factor of 2.6, either way. The ground state's own program gives the stresses. Our own scripts fit the elastic constants to them, and apply the published formulas.", "caveats": ["In the real crystal, the H of each of the shortest hydrogen bonds lies in one of two places at random. Here it lies midway between them."]}, "caution": "Some of these results are doubtful; see the notes after them.", "values": {"longitudinal_sound_speed_of_a_polycrystal_in_km/s": 3.41, "shear_sound_speed_of_a_polycrystal_in_km/s": 1.8, "Debye_mean_of_the_sound_speeds_in_km/s": 1.92, "highest_sound_speed_in_any_direction_in_km/s": 5.04, "lowest_sound_speed_in_any_direction_in_km/s": 1.18, "acoustic_impedance_of_a_polycrystal_in_MRayl": 11.2, "Debye_temperature_from_the_elastic_constants_in_K": 234, "least_lattice_thermal_conductivity_at_300_K_by_Cahill's_model_in_W/(m_K)": 0.62, "lattice_thermal_conductivity_at_300_K_by_Slack's_formula_in_W/(m_K)": 0.4}, "structure": {"cell": {"a": 4.916, "b": 6.296, "c": 7.907, "beta": 108.39}, "sites": [["Cs", "2e", 0.4717, 0.25, 0.7341], ["H", "2a", 0, 0, 0], ["H", "2e", 0.676, 0.25, 0.3502], ["P", "2e", 0.028, 0.25, 0.2325], ["O", "2e", 0.3477, 0.25, 0.3191], ["O", "2e", 0.8908, 0.25, 0.3885], ["O", "4f", 0.0851, 0.5486, 0.8792]], "relaxed_in": "r²SCAN", "starting_structure": "a calculated one from the Materials Project"}, "notes_on_the_results": {"notes": ["Sound, from the elastic constants by the DFT code's r²SCAN: in a polycrystal 3.41 km/s lengthwise and 1.80 in shear, from a bulk modulus of 24.0 GPa, a shear modulus of 10.6 GPa and a density of 3.29 g/cm³. Its acoustic impedance is 11.2 MRayl.", "The three waves' speeds in km/s are 5.03, 1.63 and 1.23 along a; 3.29, 1.91 and 1.48 along b; 3.10, 1.88 and 1.79 along c. Over all directions they range from 1.18 to 5.04.", "Debye temperature: 234 K, from a mean speed of 1.92 km/s, which is over the single crystal's directions and weights the slowest waves most.", "Cahill's model gives 0.62 W/(m K) at 300 K for the conductivity that its lattice would have as a glass, which is roughly the least that it could have.", "Slack's formula gives 0.44 W/(m K) at 300 K, for 16 atoms in the primitive cell and a Grüneisen parameter of 1.82, which is only guessed from Poisson's ratio, 0.31. No scattering of phonons was calculated. That is under the value for a glass, so one of the two estimates has failed here."]}, "run_times": {"this_calculation": ["r²SCAN relaxation in a fixed cell for the elastic constants, 9 runs (16 atoms, 72 k-points): from 4 s (2 steps) to 26 s (7 steps) on 16 vCPUs, summing to 1.8 min."]}}